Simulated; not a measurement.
{"material": "amorphous SiO₂/largely crystalline HfO₂ with an oxide layer of 50% Al and 50% Ta, at 10.9×10¹⁴ cations/cm²", "family": "thinner and thicker dipole layers between amorphous silica and largely crystalline hafnia", "design": {"dopant": "Ta", "codopant": "Al", "share": 50, "cations": 12}, "added_cations_1e14_per_cm2": {"Al": 5.44, "Ta": 5.44}, "method": "Learned potentials made this structure. NEP89 quenched the two films, and PET-MAD relaxed them, and then, with every mass set to 25 u, melted the middle of the stack at 5000 K, held it at 3200 K for 4.5 ps, cooled it to 1400 K in 9 ps and then to 100 K, and relaxed it. r²SCAN at 500 eV (PAW, Γ point, dipole correction) then relaxed it for up to 12 steps, towards 0.12 eV/Å. Atoms tagged 0 stayed where the potentials put them, and those tagged 2 moved as one body. The undoped stacks' and crystalline oxides' values were calculated beforehand in the DFT code, with the same PAW files. A threshold shift is the vacuum step of a blank, which is the same stack with a layer of HfO₂, less this stack's. The blank's layer has as many cations as this one. What HSE06 adds to the blank is taken from a blank with eight. No cell was tested for whether bonds still join the silica to the hafnia.", "check_against_measurements": "At this dose the method failed its check. With La, Al and Y, mean shifts from the blank were 0.37 V off, where predicting no shift gives 0.29, though the three came out in the measured order. From the stack with no layer, which wasn't the check's zero, they were 0.20 V off. The measured values were interpolated or scaled from other doses, and the other elements and quantities are unchecked at this one. Measured with Al alone, in other stacks: +40 mV for each 10¹⁴/cm² (Suarez-Segovia et al., IEEE Electron Device Letters), and +0.12 V for 0.56 nm of its oxide (Zheng et al., IEEE Transactions on Electron Devices, 2022). Measured with Ta alone, in other stacks: about +0.1 V from a cap of unknown dose (Sato et al., VLSI Symposium 2008).", "limits": "There is no silicon channel, gate metal or fixed charge, and the layer was put at the interface by hand. The potentials have no explicit long-range electrostatics. PET-MAD's energies favour large dipoles more than r²SCAN's do, so it probably exaggerates differences between layers. The slab's free faces can set its gap. The melt's height is fixed by an assumed volume for each oxide, which the added thickness mostly repeats.", "note": "This is one small glass. Its step scatters from glass to glass by 0.6 to 1.2 V, depending on the layer, so only the mean of many is a prediction. A state's shares are as the DFT code divides it among the atoms, and another division would give other shares.", "zero_of_the_shifts": "The blank only adds HfO₂ to HfO₂, which should shift nothing, yet its vacuum step lies 0.41 ± 0.05 V from that of the stack with no layer, for an unknown cause. So the zero of these shifts is unsure by about that much, and those from the blank were mostly more negative than the measured ones.", "threshold_shift_of_all_cells_V": {"mean": 0.024, "standard_error": 0.073, "cells": 128, "mean_from_the_stack_with_no_layer": 0.434}, "r2SCAN": {"vacuum_step_hafnia_less_silica_eV": -1.565, "slab_gap_eV": 3.772, "highest_filled_state_shares": {"O": 0.96, "Si": 0.03, "Hf": 0.0, "Al": 0.01, "Ta": 0.0}, "lowest_empty_state_shares": {"O": 0.35, "Si": 0.01, "Hf": 0.03, "Al": 0.0, "Ta": 0.61}, "threshold_shift_V": -0.308, "largest_force_left_eV_per_angstrom": 0.07, "dopants": {"Al": {"effective_coordination_number": 4.12, "oxygen_bond_angstrom": 1.776, "share_of_its_oxygens_on_Si": 0.36, "share_of_its_oxygens_on_Hf": 0.32}, "Ta": {"effective_coordination_number": 4.55, "oxygen_bond_angstrom": 1.893, "share_of_its_oxygens_on_Si": 0.12, "share_of_its_oxygens_on_Hf": 0.38}}, "Si_O_Si_bridges": 43, "oxygens_on_one_Si": 10, "O_O_bonds": 0}, "structure_from_the_learned_potentials": {"cell_angstrom": [10.5, 10.5, 30.0], "elements": "O O O O Si O O Si O Si O Si O O O O O Si Si O O Si Si Si O Si O O O Si O O O Si Si O O O Si O Si O O Si O Si O O Si O O O O O Si O O O O O O Si O Si Si O O O Si O O Si O O Hf O O O O O Hf O Hf Hf O O O Hf Hf O Hf Hf O O Hf Hf O O O O O O O O O Hf O O Hf Hf O O O O O O O Hf O O O Hf Hf Hf O Hf Hf O O O Hf O O O Hf O O O Hf O Hf O Hf O O Al O O O Ta Al O Ta O Ta O O O Al O O O O O O Al Ta Ta O O O Al Al O O Ta O O O O", "tags": "111010101100111010101010011111110101000001110000000000011001110011110001112212122212112122222111111122121221212212112121112111222212211221112122111111111111111111111111111111111111", "positions_angstrom": [[2.49, 5.748, 11.384], [7.778, 8.333, 9.701], [10.016, 1.995, 12.003], [5.884, 2.443, 5.393], [0.973, 1.81, 12.656], [0.564, 1.267, 5.308], [7.44, 2.374, 12.027], [8.22, 1.629, 8.193], [8.73, 6.084, 9.406], [3.774, 5.435, 10.406], [4.979, 0.571, 7.158], [3.121, 4.092, 7.576], [6.992, 6.41, 14.906], [0.603, 9.494, 9.502], [1.208, 0.228, 12.108], [8.508, 2.124, 5.153], [1.786, 8.192, 11.878], [9.2, 8.319, 5.77], [1.55, 8.446, 8.848], [8.0, 7.351, 5.164], [5.478, 0.944, 9.654], [5.835, 0.018, 8.411], [7.83, 9.154, 11.175], [1.862, 1.843, 8.67], [3.276, 1.653, 5.524], [4.381, 7.906, 8.891], [8.474, 1.88, 9.743], [3.284, 4.886, 8.967], [9.56, 7.313, 14.438], [1.314, 6.816, 11.11], [9.268, 4.071, 10.778], [1.27, 6.996, 9.513], [7.012, 6.582, 7.441], [9.001, 5.648, 10.976], [3.934, 6.487, 6.063], [3.09, 8.81, 9.176], [9.583, 1.3, 7.39], [5.411, 6.386, 5.368], [4.66, 1.943, 6.343], [0.157, 7.94, 5.121], [6.974, 6.236, 5.84], [3.557, 10.199, 11.182], [3.158, 1.894, 9.687], [8.771, 2.623, 11.144], [1.915, 0.639, 7.579], [9.534, 1.0, 5.786], [1.792, 3.168, 7.708], [2.84, 7.321, 5.204], [8.152, 7.243, 8.401], [7.395, 0.229, 8.005], [2.162, 9.77, 5.318], [4.149, 7.168, 7.504], [7.429, 4.682, 5.522], [3.195, 5.057, 6.288], [1.643, 8.293, 5.701], [4.853, 1.754, 11.955], [4.606, 6.816, 10.078], [9.048, 9.944, 5.519], [7.467, 2.858, 7.435], [9.115, 10.098, 11.17], [4.552, 4.341, 11.266], [6.445, 1.147, 12.38], [4.41, 3.12, 7.432], [1.981, 0.748, 5.933], [4.181, 1.041, 10.566], [0.653, 1.66, 9.689], [5.562, 8.971, 8.686], [2.226, 2.693, 12.293], [7.337, 3.072, 5.827], [9.196, 7.953, 7.373], [1.437, 8.235, 7.298], [2.442, 9.609, 12.17], [8.5, 8.649, 16.674], [3.866, 5.891, 20.475], [2.106, 0.514, 24.451], [0.353, 6.913, 24.875], [1.528, 8.648, 15.635], [2.109, 9.761, 22.867], [3.869, 0.589, 21.015], [5.607, 9.768, 22.863], [9.105, 0.515, 24.449], [5.606, 7.241, 23.064], [9.081, 10.019, 20.667], [5.606, 0.518, 24.448], [7.44, 3.454, 21.031], [0.347, 8.626, 21.196], [5.606, 1.991, 23.058], [7.161, 2.132, 19.374], [7.357, 8.355, 23.347], [7.357, 4.472, 24.82], [5.606, 5.767, 24.452], [0.358, 3.1, 23.349], [3.857, 4.472, 24.824], [0.29, 0.662, 20.984], [7.545, 4.663, 16.492], [0.414, 2.12, 19.545], [2.074, 0.863, 19.206], [6.936, 5.975, 20.464], [1.646, 5.828, 18.909], [6.839, 6.651, 17.563], [0.356, 4.47, 24.82], [9.107, 7.236, 23.054], [0.475, 2.49, 17.339], [7.359, 6.915, 24.874], [7.376, 8.541, 21.211], [7.357, 3.105, 23.346], [2.106, 7.233, 23.061], [5.112, 5.255, 16.452], [3.855, 8.353, 23.351], [9.134, 4.972, 20.699], [7.356, 9.723, 24.822], [0.355, 9.72, 24.818], [5.359, 3.369, 19.309], [2.106, 1.984, 23.06], [9.964, 4.087, 19.09], [3.87, 8.647, 21.323], [3.854, 6.913, 24.879], [5.494, 4.631, 20.795], [9.107, 1.986, 23.06], [2.27, 4.285, 16.332], [3.758, 3.359, 21.244], [2.016, 4.743, 20.671], [3.856, 3.104, 23.349], [0.576, 4.738, 17.455], [5.345, 8.155, 19.359], [2.065, 9.987, 20.761], [2.106, 5.764, 24.453], [5.606, 4.519, 22.865], [3.855, 1.664, 24.875], [3.857, 9.722, 24.824], [3.806, 2.002, 19.599], [7.355, 1.665, 24.873], [9.104, 9.764, 22.864], [7.358, 0.688, 20.992], [5.724, 9.95, 20.711], [9.107, 4.513, 22.863], [0.356, 1.662, 24.878], [0.377, 3.359, 21.225], [0.463, 7.473, 19.423], [7.443, 0.794, 16.976], [9.106, 5.766, 24.446], [0.366, 5.978, 21.034], [0.357, 8.35, 23.346], [2.108, 4.512, 22.868], [2.474, 0.485, 16.285], [8.018, 6.911, 13.507], [10.363, 6.352, 11.571], [9.058, 1.15, 19.055], [3.165, 9.622, 13.621], [10.131, 8.128, 15.958], [3.789, 7.571, 19.956], [2.165, 3.341, 19.22], [6.121, 1.351, 15.831], [10.057, 9.268, 18.861], [4.026, 3.858, 15.931], [0.156, 6.853, 17.24], [6.62, 10.291, 11.544], [6.436, 0.955, 13.981], [3.864, 3.281, 12.426], [10.09, 10.408, 16.367], [4.554, 2.288, 16.81], [4.1, 3.56, 14.121], [5.536, 0.862, 19.168], [9.003, 6.729, 19.466], [2.337, 8.41, 19.369], [5.781, 6.868, 16.078], [7.216, 7.502, 19.236], [0.829, 1.227, 16.055], [7.734, 8.288, 12.511], [4.874, 10.395, 15.83], [7.602, 9.394, 19.013], [0.029, 0.236, 10.489], [8.733, 10.117, 17.731], [9.474, 4.686, 16.252], [0.744, 1.785, 14.268], [3.312, 9.337, 15.46], [6.64, 3.187, 15.497], [7.582, 3.613, 18.101], [7.99, 5.732, 12.21], [4.355, 7.835, 15.864]]}, "structure_after_r2SCAN": {"cell_angstrom": [10.5, 10.5, 30.0], "elements": "O O O O Si O O Si O Si O Si O O O O O Si Si O O Si Si Si O Si O O O Si O O O Si Si O O O Si O Si O O Si O Si O O Si O O O O O Si O O O O O O Si O Si Si O O O Si O O Si O O Hf O O O O O Hf O Hf Hf O O O Hf Hf O Hf Hf O O Hf Hf O O O O O O O O O Hf O O Hf Hf O O O O O O O Hf O O O Hf Hf Hf O Hf Hf O O O Hf O O O Hf O O O Hf O Hf O Hf O O Al O O O Ta Al O Ta O Ta O O O Al O O O O O O Al Ta Ta O O O Al Al O O Ta O O O O", "tags": "111010101100111010101010011111110101000001110000000000011001110011110001112212122212112122222111111122121221212212112121112111222212211221112122111111111111111111111111111111111111", "positions_angstrom": [[2.529, 5.724, 11.387], [7.768, 8.326, 9.671], [10.01, 1.985, 12.004], [5.884, 2.443, 5.393], [0.993, 1.79, 12.587], [0.564, 1.267, 5.308], [7.442, 2.386, 12.001], [8.22, 1.629, 8.193], [8.771, 6.086, 9.373], [3.802, 5.44, 10.378], [4.979, 0.571, 7.158], [3.121, 4.092, 7.576], [6.897, 6.364, 14.785], [0.554, 9.445, 9.482], [1.205, 0.208, 12.035], [8.508, 2.124, 5.153], [1.813, 8.172, 11.843], [9.2, 8.319, 5.77], [1.54, 8.424, 8.845], [8.0, 7.351, 5.164], [5.477, 0.985, 9.622], [5.835, 0.018, 8.411], [7.809, 9.138, 11.139], [1.862, 1.843, 8.67], [3.276, 1.653, 5.524], [4.368, 7.916, 8.886], [8.491, 1.829, 9.748], [3.279, 4.898, 8.956], [9.479, 7.263, 14.287], [1.346, 6.782, 11.096], [9.307, 4.045, 10.719], [1.31, 6.962, 9.501], [7.012, 6.582, 7.441], [9.036, 5.62, 10.925], [3.934, 6.487, 6.063], [3.074, 8.815, 9.172], [9.583, 1.3, 7.39], [5.411, 6.386, 5.368], [4.66, 1.943, 6.343], [0.157, 7.94, 5.121], [6.974, 6.236, 5.84], [3.58, 10.196, 11.144], [3.158, 1.913, 9.676], [8.785, 2.617, 11.126], [1.915, 0.639, 7.579], [9.534, 1.0, 5.786], [1.792, 3.168, 7.708], [2.84, 7.321, 5.204], [8.152, 7.243, 8.401], [7.395, 0.229, 8.005], [2.162, 9.77, 5.318], [4.149, 7.168, 7.504], [7.429, 4.682, 5.522], [3.195, 5.057, 6.288], [1.643, 8.293, 5.701], [4.857, 1.764, 11.913], [4.609, 6.834, 10.074], [9.048, 9.944, 5.519], [7.467, 2.858, 7.435], [9.129, 10.033, 11.21], [4.61, 4.34, 11.197], [6.443, 1.151, 12.304], [4.41, 3.12, 7.432], [1.981, 0.748, 5.933], [4.182, 1.05, 10.533], [0.66, 1.627, 9.694], [5.548, 8.983, 8.706], [2.235, 2.674, 12.194], [7.337, 3.072, 5.827], [9.196, 7.953, 7.373], [1.437, 8.235, 7.298], [2.447, 9.604, 12.112], [8.354, 8.67, 16.428], [3.652, 5.916, 20.292], [1.874, 0.558, 24.266], [0.122, 6.956, 24.69], [1.419, 8.623, 15.484], [1.878, 9.804, 22.682], [3.643, 0.614, 20.834], [5.375, 9.812, 22.678], [8.874, 0.559, 24.264], [5.375, 7.285, 22.879], [8.87, 10.046, 20.488], [5.374, 0.561, 24.263], [7.215, 3.472, 20.855], [0.12, 8.65, 21.014], [5.374, 2.035, 22.873], [6.943, 2.142, 19.201], [7.126, 8.398, 23.162], [7.125, 4.516, 24.635], [5.374, 5.811, 24.267], [0.126, 3.144, 23.164], [3.626, 4.515, 24.639], [0.072, 0.685, 20.834], [7.432, 4.649, 16.32], [0.19, 2.136, 19.391], [1.841, 0.879, 19.047], [6.694, 5.995, 20.301], [1.46, 5.853, 18.737], [6.736, 6.677, 17.418], [0.125, 4.514, 24.635], [8.875, 7.28, 22.869], [0.321, 2.474, 17.199], [7.128, 6.958, 24.689], [7.144, 8.572, 21.026], [7.126, 3.148, 23.161], [1.875, 7.277, 22.876], [5.016, 5.26, 16.34], [3.624, 8.396, 23.166], [8.925, 4.984, 20.517], [7.125, 9.766, 24.637], [0.123, 9.764, 24.633], [5.139, 3.374, 19.135], [1.875, 2.027, 22.874], [9.779, 4.119, 18.907], [3.646, 8.667, 21.132], [3.623, 6.957, 24.694], [5.271, 4.648, 20.614], [8.876, 2.03, 22.874], [2.144, 4.279, 16.189], [3.533, 3.385, 21.059], [1.806, 4.767, 20.497], [3.624, 3.147, 23.164], [0.437, 4.716, 17.298], [5.13, 8.179, 19.177], [1.831, 10.001, 20.579], [1.874, 5.807, 24.268], [5.374, 4.563, 22.68], [3.624, 1.707, 24.69], [3.626, 9.765, 24.639], [3.583, 2.016, 19.42], [7.124, 1.708, 24.688], [8.872, 9.808, 22.679], [7.124, 0.698, 20.804], [5.483, 9.978, 20.527], [8.876, 4.557, 22.678], [0.125, 1.705, 24.693], [0.144, 3.391, 21.049], [0.253, 7.473, 19.247], [7.327, 0.809, 16.86], [8.874, 5.81, 24.261], [0.159, 5.993, 20.856], [0.126, 8.393, 23.161], [1.877, 4.556, 22.683], [2.372, 0.375, 16.354], [7.93, 6.868, 13.406], [10.393, 6.31, 11.549], [8.863, 1.175, 18.915], [3.129, 9.658, 13.576], [10.009, 8.128, 15.787], [3.578, 7.591, 19.764], [1.948, 3.365, 19.044], [6.014, 1.344, 15.703], [9.877, 9.295, 18.683], [3.911, 3.887, 15.804], [-0.05, 6.851, 17.098], [6.628, 10.313, 11.448], [6.41, 0.895, 13.89], [3.858, 3.298, 12.327], [9.986, 10.386, 16.208], [4.429, 2.298, 16.639], [4.04, 3.639, 14.002], [5.31, 0.864, 18.979], [8.794, 6.755, 19.343], [2.121, 8.426, 19.196], [5.696, 6.861, 15.952], [7.013, 7.527, 19.102], [0.773, 1.174, 15.987], [7.603, 8.253, 12.446], [4.778, 10.391, 15.725], [7.433, 9.397, 18.811], [0.0, 0.198, 10.456], [8.581, 10.093, 17.54], [9.351, 4.646, 16.084], [0.835, 1.738, 14.205], [3.217, 9.309, 15.408], [6.542, 3.169, 15.336], [7.396, 3.647, 17.961], [7.982, 5.697, 12.118], [4.258, 7.811, 15.785]]}, "run_times": ["melt and quench of 2 cells with the learned potential PET-MAD, 64 runs (180 atoms): 3,320 to 6,117 s each on 4 vCPUs (AMD EPYC, Intel Xeon).", "r²SCAN relaxation, 128 runs (180 atoms): 128 to 906 s each on 16 vCPUs (AMD EPYC, Intel Xeon).", "HSE06 single point, 4 runs (180 atoms): 454 to 671 s each on 16 vCPUs (AMD EPYC)."]}